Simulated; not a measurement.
{"formula": "ErMnSi", "space_group": "Pnma", "property": "plasma frequency and Fermi velocity", "method": {"name": "r²SCAN", "program": "Our DFT code and BoltzTraP2 26.3.1", "known_error": "In our tests on 28 metals, its plasma frequencies missed the measured ones by 13% in the median and were mostly too high, most of all in the magnets Fe and FeSn, at 1.7 and 2.6 times the measured."}, "notes": ["BoltzTraP2 interpolated the bands from 1092 irreducible k-points. The sums over the Fermi surface are at 300 K, without spin–orbit coupling. The plasma frequency is Drude's, unscreened. All electrons are taken to have one mean free path λ, which isn't calculated. Correlations that make electrons heavier are left out.", "These are the figures of the magnetic order that is given, and can change much with that order.", "The remaining notes are on the crystal's structure and ground state.", "Er is calculated as trivalent, with its 4f electrons held in the core, so their moment and levels are left out. Its PAW file is pslibrary's, regenerated with an added f projector that was set by agreement with VASP.", "A non-collinear magnetic order, of which none was calculated, may be lower.", "r²SCAN can give a metal moments that are too large, or that the real one lacks, and can choose the wrong order.", "r²SCAN's large moments on Mn made several metals' volumes over 5% too large in our tests."], "caution": "The crystal's structure or ground state is in some doubt; see the notes after the results.", "values": {"plasma_frequency_eV": 1.99, "rms_fermi_velocity_1e5_m_per_s": 1.84, "resistivity_times_mean_free_path_1e-16_ohm_m2": 24.8, "lowest_plasma_frequency_eV": 1.87, "highest_plasma_frequency_eV": 2.2, "resistivity_times_mean_free_path_along_best_axis_1e-16_ohm_m2": 20.4, "resistivity_times_mean_free_path_along_worst_axis_1e-16_ohm_m2": 30.1}, "structure": {"cell": {"a": 6.892, "b": 4.083, "c": 7.892}, "sites": [["Er", "4c", 0.0188, 0.25, 0.184], ["Mn", "4c", 0.1454, 0.25, 0.563], ["Si", "4c", 0.2777, 0.25, 0.8848]], "relaxed_in": "r²SCAN", "starting_structure": "a calculated one from the Materials Project"}, "ground_state": {"method": "r²SCAN", "program": "our DFT code", "energy_above_hull_meV_per_atom": 0, "magnetic_order_without_4f_moments": "antiferromagnetic"}, "notes_on_the_results": {"notes": ["The plasma frequency is 2.20 eV along c, 1.88 along a and 1.87 along b, with a root mean square of 1.99. On their own k-mesh, these sums have 0.83 states per eV and atom at the Fermi level.", "The resistivity times λ is 20.4 × 10⁻¹⁶ Ω m² along c, 25.7 along b and 30.1 along a, with a harmonic mean of 24.8.", "The remaining notes are on the crystal's structure and ground state.", "Learned potentials relaxed some other structures of this formula and put them higher, and DFT didn't calculate them, so one may still be lower."]}, "run_times": {"this_property": ["Our DFT code, r²SCAN single point with band energies, 8 runs (12 atoms, 400 k-points, spin-polarised): from 46 s (bands at 69 k-points) to 75 s (bands at 546 k-points) on 16 vCPUs (AMD EPYC), summing to 8.4 min.", "BoltzTraP2, band interpolation and Boltzmann transport, 4 runs (12 atoms, 12 bands): from 4 s (69 irreducible k-points) to 9 s (1,092 irreducible k-points) on 4 vCPUs (AMD EPYC), summing to 22 s.", "Together these used 2.3 vCPU-hours."]}}